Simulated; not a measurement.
{"formula": "Sr2CdAs2", "space_group": "Cmc2_1", "property": "phonon spectrum", "method": {"name": "harmonic phonons by finite displacements in r²SCAN+rVV10", "program": "The DFT code for the forces and phonopy 4.13 for the interpolation, with our own scripts for the force constants and sums", "known_error": "In our tests of r²SCAN on insulators without moments, the highest optical frequency at Γ, without any longitudinal shift, was typically 1.3% from the measured one (91 crystals) and the entropy at 298 K 1.2% (62), with nine in ten within about 6 and 4%, but one soft polar mode was 30% too low."}, "notes": ["The force constants are from frozen waves at 6 distinct wavevectors, on a superlattice that is at least 8 Å across.", "The LO–TO splitting is from Born charges and ε∞ found by perturbation theory with r²SCAN.", "The optical frequencies at Γ are without the shift of the longitudinal modes.", "On a superlattice under 10 Å across the displacements may be off by 5% or more, since it has few of the long waves on which they rest.", "The sums over the modes are given whether or not the crystal survives to each temperature, and leave out anharmonicity and thermal expansion.", "An instability between the calculated wavevectors could be missed, as could a weak one to a uniform strain.", "The Debye temperature is that of a Debye spectrum with the same mean frequency, and can lie far from the usual one, which rests on the sound waves.", "The dispersion's lines are in the reciprocal axes of the conventional cell, and run from Γ up to the wave that doubles the primitive cell. A point with * is interpolated, which is least sure for the lowest branches, and can make a real mode imaginary. At ζ = 0 the longitudinal modes have their shift for that direction. On a superlattice under 10 Å across, a low mode with * can be off by half or more, as one was in our test of HfVGe.", "Wavevectors q are in the reciprocal axes of the conventional cell. After ≡ comes the shortest equivalent one."], "caution": "The crystal's structure or ground state is in some doubt; see the notes after the results.", "values": {"has_imaginary_modes": false, "highest_frequency_cm-1": 213, "optical_frequencies_at_gamma_cm-1": [69, 71, 73, 79, 86, 88, 94, 95, 100, 103, 104, 113, 128, 129, 131, 143, 145, 146, 152, 154, 158, 161, 164, 178, 182, 183, 183], "highest_longitudinal_frequency_at_gamma_cm-1": 213, "frequencies_at_zone_boundary_cm-1": {"q = (1, 0, 1/2) ≡ (0, 1, 1/2)": [33, 33, 58, 58, 71, 71, 82, 82, 83, 83, 102, 102, 111, 111, 115, 115, 125, 125, 141, 141, 143, 143, 163, 163, 180, 180, 183, 183, 188, 188], "q = (1, 0, 0) ≡ (0, 1, 0)": [34, 45, 55, 55, 63, 72, 79, 80, 86, 90, 96, 100, 102, 108, 112, 120, 128, 131, 146, 147, 150, 152, 156, 162, 166, 171, 183, 184, 186, 197], "q = (0, 0, 1/2)": [36, 36, 51, 51, 57, 57, 79, 79, 94, 94, 103, 103, 103, 103, 110, 110, 133, 133, 144, 144, 153, 153, 159, 159, 175, 175, 183, 183, 187, 187], "q = (1/2, 1/2, 1/2)": [45, 45, 65, 65, 78, 78, 83, 83, 99, 99, 109, 109, 113, 113, 122, 122, 137, 137, 146, 146, 156, 156, 160, 160, 162, 162, 177, 177, 192, 192], "q = (1/2, 1/2, 0)": [61, 66, 72, 73, 76, 81, 82, 83, 90, 102, 107, 108, 112, 114, 116, 123, 128, 134, 138, 143, 151, 155, 155, 161, 164, 170, 173, 181, 191, 198]}, "dispersion_cm-1": {"(ζ, 0, 0)": {"ζ = 0": [0, 0, 0, 69, 71, 73, 79, 86, 88, 94, 95, 100, 103, 104, 113, 128, 129, 131, 143, 145, 146, 154, 158, 161, 164, 166, 178, 182, 183, 213], "ζ = 1/2*": [63, 67, 70, 72, 77, 78, 82, 83, 94, 100, 107, 110, 112, 114, 117, 119, 130, 133, 139, 144, 150, 155, 155, 161, 163, 170, 173, 181, 191, 198], "ζ = 1": [34, 45, 55, 55, 63, 72, 79, 80, 86, 90, 96, 100, 102, 108, 112, 120, 128, 131, 146, 147, 150, 152, 156, 162, 166, 171, 183, 184, 186, 197]}, "(0, ζ, 0)": {"ζ = 0": [0, 0, 0, 69, 71, 73, 79, 86, 88, 94, 95, 100, 104, 104, 113, 128, 131, 140, 143, 145, 146, 152, 158, 160, 164, 175, 182, 183, 183, 197], "ζ = 1/2*": [21, 26, 37, 64, 68, 73, 81, 81, 86, 93, 97, 100, 105, 107, 113, 119, 131, 134, 143, 148, 151, 151, 159, 159, 164, 172, 183, 184, 184, 197], "ζ = 1": [34, 45, 55, 55, 63, 72, 79, 80, 86, 90, 96, 100, 102, 108, 112, 120, 128, 131, 146, 147, 150, 152, 156, 162, 166, 171, 183, 184, 186, 197]}, "(0, 0, ζ)": {"ζ = 0": [0, 0, 0, 71, 71, 73, 79, 86, 88, 94, 95, 101, 103, 104, 113, 128, 129, 131, 143, 145, 152, 154, 155, 161, 164, 178, 182, 183, 183, 191], "ζ = 1/4*": [22, 28, 32, 63, 64, 67, 73, 86, 90, 94, 95, 101, 104, 108, 109, 129, 133, 135, 136, 145, 150, 151, 157, 164, 168, 180, 181, 183, 183, 190], "ζ = 1/2": [36, 36, 51, 51, 57, 57, 79, 79, 94, 94, 103, 103, 103, 103, 110, 110, 133, 133, 144, 144, 153, 153, 159, 159, 175, 175, 183, 183, 187, 187]}}, "density_of_states": {"bin_width_cm-1": 20, "percent_of_modes": [0, 2, 5, 13, 13, 16, 11, 16, 15, 8, 1]}, "mean_frequency_cm-1": 121, "mean_frequency_by_element_cm-1": {"Sr": 113, "Cd": 101, "As": 139}, "debye_temperature_of_the_mean_frequency_K": 232, "widest_gap_cm-1": 0, "zero_point_energy_meV_per_atom": 22.5, "vibrational_free_energy_meV_per_atom": {"50 K": 22, "100 K": 16, "200 K": -10, "298 K": -47, "600 K": -204, "1000 K": -473}, "vibrational_entropy_J_per_K_mol_atoms": {"50 K": 5.7, "100 K": 16.3, "200 K": 31.3, "298 K": 40.8, "600 K": 57.9, "1000 K": 70.6}, "isochoric_heat_capacity_J_per_K_mol_atoms": {"50 K": 10.8, "100 K": 19.2, "200 K": 23.3, "298 K": 24.2, "600 K": 24.7, "1000 K": 24.9}, "isochoric_specific_heat_at_298_K_J_per_g_K": 0.276, "mean_on_site_force_constant_N_per_m": {"Sr": 73, "Cd": 79, "As": 93}, "rms_displacement_along_one_axis_at_298_K_Å": {"Sr": 0.108, "Cd": 0.107, "As": 0.1}, "rms_displacement_along_one_axis_at_0_K_Å": {"Sr": 0.045, "Cd": 0.042, "As": 0.044}, "rms_displacement_by_axis_at_298_K_Å": {"Sr": {"a": 0.1, "b": 0.109, "c": 0.115}, "Cd": {"a": 0.095, "b": 0.109, "c": 0.117}, "As": {"a": 0.088, "b": 0.098, "c": 0.112}}}, "structure": {"cell": {"a": 4.446, "b": 16.887, "c": 7.595}, "sites": [["Sr", "4a", 0, 0.0344, 0], ["Sr", "4a", 0, 0.203, 0.3416], ["Cd", "4a", 0, 0.4044, 0.1565], ["As", "4a", 0, 0.1752, 0.7485], ["As", "4a", 0, 0.437, 0.7938]], "relaxed_in": "r²SCAN+rVV10", "starting_structure": "a measured one from the Crystallography Open Database"}, "ground_state": {"method": "r²SCAN+rVV10", "program": "dft", "energy_above_hull_meV_per_atom": 0, "magnetic_order": "none"}, "notes_on_the_results": {"notes": ["The zone's boundary is listed only where a wave doubles the cell. The softest mode there has 47% of its kinetic energy on Sr, 31% on As and 23% on Cd. Sr moves furthest.", "The spectrum has no gap wider than 6 cm⁻¹.", "The remaining notes are on the crystal's structure and ground state.", "At its size, the gap in r²SCAN+rVV10 is typically 20 to 40% too narrow, by our tests, and can be under half the real one."]}, "run_times": {"this_property": ["r²SCAN+rVV10 single point (10 atoms, 192 k-points): 45 s on 4 vCPUs (AMD EPYC).", "r²SCAN+rVV10 single point, 80 runs: from 15 s (10 atoms, 192 k-points) to 75 s (20 atoms, 96 k-points) on 16 vCPUs, summing to 50 min.", "r²SCAN DFPT permittivity and Born charges with their ground state (10 atoms, 80 k-points, 640-point k-mesh for the density and further k-points of its own for the field's response): 2.4 min on 16 vCPUs (AMD EPYC).", "phonopy, phonon spectrum and thermal properties from given force constants (10 atoms): 2 s on 4 vCPUs (AMD EPYC).", "phonopy, phonon density of states from given force constants (10 atoms): 1 s on 4 vCPUs (AMD EPYC).", "phonopy, phonon dispersion from given force constants (10 atoms): 1 s on 4 vCPUs (AMD EPYC).", "Together these used 14 vCPU-hours."]}}